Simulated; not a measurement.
{"formula": "Ag2MgSiSe3S", "space_group": "Cm", "property": "point defect", "of": {"defect": "S vacancy"}, "method": {"name": "r²SCAN supercell at one k-point, searched from several starting structures in PBEsol, corrected for its size, and set against HSE06's band edges", "program": "VASP 6.6.1, with our DFT code for the band edges and the permittivity, and pydefect 0.10.1 for the correction", "known_error": "Seven anion vacancies' levels were 0.6 eV from measured ones on average; formation energies were 0.5 eV off for Schottky and Frenkel pairs, nearly all in halides, and a like calculation of neutral oxygen vacancies was 0.8 eV off."}, "notes": ["Charges from +2 to −2 were calculated, in a supercell of 48 atoms whose images lie 10.8 Å apart. There, at one mean-value k-point, away from Γ, VASP relaxed 14 defect structures with PBEsol, and then, with r²SCAN, the best at each charge that the defect held. A relaxation stops, often at its first step in the second functional, once it is predicted to gain under 4 meV more in the first or 8 meV in the second, and that gain is counted. One that runs out of steps may have up to 50 meV left. The size correction (after Kumagai and Oba) uses a static permittivity of 8.3 to 8.6 by axis.", "The remaining notes are on the crystal's structure and ground state.", "r²SCAN puts Cu's and Ag's filled d levels too high, so such a compound's gap is typically 0.6 to 1.1 eV too narrow, and can close."], "caution": "Some of these results are doubtful; see the notes after them.", "values": {"host_band_gap_eV": 1.9, "stable_charges": [2, 0, -1], "transition_levels": [{"charges": "+2/0", "above_valence_band_eV": 0.4, "below_conduction_band_eV": 1.5}, {"charges": "0/-1", "above_valence_band_eV": 1.59, "below_conduction_band_eV": 0.31}], "formation_energy_with_fermi_level_at_valence_band_top_eV": {"+2": 0.79, "+1": 1.61, "0": 1.59, "-1": 3.18, "-2": 5.28}, "formation_energy_with_fermi_level_in_mid_gap_eV": 1.59, "growth_for_these_energies": {"favours_the_defect": "most", "chemical_potentials_from_elements_at_0_K_eV": {"S": -0.96}, "in_equilibrium_with": ["the phases into which the crystal would decompose, in its place", "elemental Ag", "solid Ag₈SiSe₆ from Alexandria", "solid Mg₂SiS₄ from the Materials Project", "solid Mg₂SiSe₄ from the Materials Project", "solid SiSe₂ (structure by analogy)"]}, "opposite_growth": {"chemical_potentials_from_elements_at_0_K_eV": {"S": -0.42}, "in_equilibrium_with": ["the phases into which the crystal would decompose, in its place", "elemental Se", "solid Mg₂SiS₄ from the Materials Project", "solid Mg₂SiSe₄ from the Materials Project"], "adds_to_formation_energy_eV": 0.54}, "unpaired_electrons": {"+2": 0, "0": 0, "-1": 1}, "capture_of_a_carrier": {"charge_before": 2, "captures": "electron", "zero_phonon_line_eV": 1.08, "relaxation_energy_eV": 0.53, "mean_phonon_energy_meV": 25, "huang_rhys_factor": 20.9, "classical_barrier_to_nonradiative_capture_eV": 0.14, "emission_peak_if_radiative_eV": 0.55, "emission_width_at_300_K_eV": 0.41}}, "structure": {"cell": {"a": 7.998, "b": 8.095, "c": 7.183, "beta": 123.52}, "sites": [["Ag", "4b", 0, 0.2327, 0], ["Mg", "2a", 0.4898, 0, 0.482], ["Si", "2a", 1.0006, 0, 0.4858], ["Se", "2a", 0.6573, 0, 0.2548], ["Se", "4b", 0.1082, 0.2273, 0.7121], ["S", "2a", 0.1167, 0, 0.2787]], "relaxed_in": "r²SCAN", "starting_structure": "a calculated one from the Open Quantum Materials Database"}, "ground_state": {"method": "r²SCAN", "program": "our DFT code", "energy_above_hull_meV_per_atom": 54, "magnetic_order": "none"}, "notes_on_the_results": {"notes": ["Aligned by the mean electrostatic potential, HSE06's valence-band top lies 0.41 eV below r²SCAN's, and its conduction-band bottom 0.16 eV above r²SCAN's, whose gap is 1.34 eV with the supercell's settings. Unless it is said below, a deep level stays put while those edges move, so its depth changes by that edge's shift.", "The level (+2/0) takes more than one electron at once (negative U), and there the charge +1 lies 0.43 eV higher.", "At a charge of +2, one Mg atom nearby moves 1.8 Å away from the site, and then has 5 Se at 2.56 to 3.07 Å, 1 Si at 2.98 Å and 1 Ag at 3.09 Å. At a charge of 0, one Ag atom nearby moves 1.6 Å towards the site, and then has 1 Si at 2.60 Å, 1 Se at 2.64 Å, 1 Ag at 2.66 Å and 1 Mg at 3.15 Å, while one other Ag atom moves 1.6 Å towards the site. At a charge of −1, with one unpaired electron and 56% of the atoms' spin on one Si, two Ag and one Mg, one Ag atom nearby moves 1.5 Å towards the site, and then has 1 Ag at 2.62 Å, 1 Se at 2.64 Å, 1 Si at 2.70 Å and 1 Mg at 2.88 Å, while one other Ag atom moves 1.5 Å towards the site.", "At a charge of −2 it or the atoms near it can rearrange, but the best such structure that was found misses being stable by 0.20 eV where it comes nearest: one Ag atom nearby moves 1.2 Å, and then has 2 Ag at 2.66 to 3.13 Å, 2 Se at 2.69 to 2.84 Å and 1 Mg at 2.70 Å, while one other Ag atom moves 1.2 Å.", "These energies put the crystal 54 meV per atom above its competing phases of other formulas, so it is taken as level with them, which narrows the chemical potentials' range or fixes them.", "At a charge of +2 the defect can capture an electron from the conduction-band bottom, which frees 1.08 eV. The atoms then move, by 5.6 amu^½ Å in mass-weighted distance, and give 0.53 eV to phonons, so the emission peaks at 0.55 eV. Of that relaxation, 0.07 eV is the correction for the cell's size, mostly for the ions' polarisation beyond it. The motion and its forces are only those within the cell. By the forces that set off that motion, the phonons' mean energy is 25 meV, and so the Huang–Rhys factor is 21. That makes the band 0.27 eV wide at half its height in the cold, and 0.41 eV at 300 K. The two states' parabolas cross 0.14 eV up, which is the classical barrier to capture without light. Any error in HSE06's gap passes into these energies. This capture is at the level (+2/+1), 0.82 eV above the valence-band top and 1.08 eV below the conduction-band bottom. That isn't among the levels above, since the state at a charge of +1 misses being stable by 0.43 eV where it comes nearest. In that state, with one unpaired electron and 44% of the atoms' spin on one Si and one Se, one Mg atom nearby moves 1.8 Å away from the site, and then has 5 Se at 2.56 to 3.04 Å, 1 Si at 2.98 Å and 1 Ag at 3.09 Å. Stiff modes rule the phonons' mean energy, so the Huang–Rhys factor is a lower bound. In our tests in GaN, this method's emission peaks were 0.15 to 0.9 eV too low.", "No growth is in equilibrium with so unstable a crystal. Its own atoms' chemical potentials are on average 0.05 eV higher than those that are used, and one element's may be many times that, which would shift the formation energies, but not the levels.", "The level (+2/0) lies inside r²SCAN's own valence band, and would leave the gap if it moved with that edge to HSE06's. Only the nearest neighbours are listed, so longer bonds may be left out."]}, "run_times": {"this_property": ["Our DFT code, r²SCAN single point (8 atoms, 60 k-points): 12 s on 4 vCPUs (AMD EPYC).", "Our DFT code, HSE06 single point with band energies (8 atoms, 75 k-points, bands at 1 k-point): 1.7 min on 16 vCPUs (AMD EPYC).", "Our DFT code, r²SCAN single point with band energies (8 atoms, 100 k-points, bands at 4 k-points): 18 s on 4 vCPUs (AMD EPYC).", "Our DFT code, r²SCAN DFPT Γ-point phonons, permittivity and Born charges with their ground state (8 atoms, 128 k-points, further k-points of its own for the field's response): 88 s on 16 vCPUs (AMD EPYC).", "pydefect, finite-size charge corrections, 17 runs: 2 s each on 4 vCPUs, summing to 34 s.", "Its runs, timed or not, include those on the perfect crystal, and any on an element, but not those behind its hull of competing phases."]}}